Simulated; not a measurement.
{"molecule": "Y(SH)2", "what": "How bis(sulfanyl)yttrium ionises, takes up an electron and breaks into ions, in the gas", "formula": "H2S2Y", "ligands": {"SH": "sulfanyl"}, "about": "Each species is calculated as one molecule in vacuum, in its lowest form found. Molecules are chosen to fill series, and some have never been made.", "series": ["The ions of M(SH)2, in the gas", "The ions of YX2, in the gas", "The ions of Y(SH)ₙ, in the gas", "Ions by the loss of SH from M(SH)2, in the gas", "Ions by the loss of X from YX2, in the gas", "Ions by the loss of SH from Y(SH)ₙ, in the gas"], "method": {"program": "PySCF 2.15.1, with density fitting. Our own code converges most of its orbitals, by direct minimisation, moves the atoms, and does some of its sums in a faster order.", "structures": "Relaxed in ωB97X-D3(BJ) and def2-TZVP (def2-SVP on C and H past 12 atoms), with core potentials beyond Kr, and with diffuse s and p functions for an anion. Differences of its forces gave the harmonic vibrations. Hirshfeld's charges and spins rest on spherical, spin-restricted Hartree–Fock atoms in their ground configurations, with fractional fillings.", "search": "A neutral's shapes, conformers and spins were searched with the learned potential OrbMol-v2, and then with DFT. Each ion was relaxed in its likely spins, first in def2-SVP, from the neutral's structure, from forms that the potential proposed and, with up to 8 atoms, from stretched and bent ones. It's the lowest form that any start reached, even if its bonds changed. Other isomers weren't searched for, and may lie lower.", "energies": "Differences of single points on those structures, with all electrons and scalar relativity (X2C), in x2c-TZVPPall with diffuse s, p and d functions (on H, x2c-TZVPall with a diffuse s). Each electronic state is the lowest found in ωB97X-D3(BJ), and the other methods start from it. Open shells are unrestricted, and so is a singlet where that was found to lower it. The main method is ωB97M-V, whose VV10 term is added after convergence, and B2GP-PLYP is a double hybrid. Each species has the spin that is lowest in ωB97M-V, unless all three other functionals put another lower. PBE0, and r²SCAN more so, tend to spread a hole or an extra electron too widely, which makes such ions too stable. An anion counts only if it holds its electron, in ωB97M-V and at its own structure, since the energy of one that doesn't depends on the basis.", "CCSD(T)": "On BHandHLYP's determinant of the same state, in x2c-QZVPPall with diffuse s to f functions (on H, x2c-TZVPPall with diffuse s and p). The empty orbitals are cut to the natural ones with fillings over about 10⁻⁴, and MP2 adds the rest. The valence is correlated, with the outer core of groups 1 to 12 and the filled d shell of groups 13 and 14. It isn't extrapolated to a complete basis.", "shared_terms": "Every method's value includes the same spin–orbit shift, from two-component X2C with Boettger's screening, in a split-valence basis, with 30% exact and 70% non-collinear Slater exchange, whose spin part is scaled where a transition metal's spin would otherwise change. In tests that scaling itself lowered a state by up to 0.14 eV (2% of an ionisation energy), and which states had it isn't recorded. The shift can also miss much of a degenerate level's lowering, which matters most in small radicals of heavy metals. Adiabatic values and thresholds are for 0 K, with the same unscaled zero-point energies. Vertical ones have none. An affinity is positive where the anion lies below the neutral.", "neutrals_whose_search_was_refined_in_PBE0-D3(BJ)_in_dft": ["Y(SH)2", "SH"]}, "checks_against_measurements": ["On 24 measured vertical ionisation energies of transition metals' compounds (d⁰ and d¹⁰ halides and oxides, metallocenes and two carbonyls), ωB97M-V is off by a mean of 0.22 eV (2.3%), which passes the limit of 5% that was set beforehand, as do its trends. It had no case like this one, so this counts as unchecked.", "On 23 measured adiabatic ionisation energies of transition metals' compounds (small oxides, carbonyls, Cp compounds and three monofluorides), ωB97M-V is off by a mean of 0.22 eV (2.9%), which passes the limit of 5% that was set beforehand, as do its trends. It had no case like this one, so this counts as unchecked.", "On 36 measured adiabatic electron affinities of transition metals' compounds (mostly oxides and carbonyls, with only two halides), ωB97M-V is off by a mean of 0.20 eV (9.8%), which passes the limit of 12% that was set beforehand, as do its trends. It had no case like this one, so this counts as unchecked.", "On 14 measured vertical detachment energies (two thirds of them of metal halides' closed-shell anions), ωB97M-V is off by a mean of 0.13 eV (2.7%), but that is too few to judge. It gave no value for 1 more. Its mean signed error is -2.0%, and its largest is 0.22 eV. Its differences between related molecules are 17% off, and 5 of the 5 that are clearly not zero have the right sign. The other methods' mean errors are PBE0-D3(BJ) 11.1% on 14, r²SCAN-D4 15.0% on 14, B2GP-PLYP-D3(BJ) 5.4% on 14, CCSD(T) 1.2% on 14.", "On 16 measured thresholds of dissociative ionisation (of halomethanes, three hydrides and three carbonyls), ωB97M-V is off by a mean of 0.25 eV (2.1%), which passes the limit of 3% that was set beforehand, as do its trends. It had no case like this one, so this counts as unchecked.", "Vertical affinities and the other thresholds have no check of their own."], "check_of_the_search": "120 of these molecules, of up to 25 atoms, were drawn at random and calculated again from other starts, with twice the search. Of 63 main-group ones, 59 kept their ionisation energies and adiabatic affinity within 0.05 eV (about 0.5% of an ionisation energy), and in 1 a value changed by over 0.2 eV or only one search found the ion. Of 57 with a transition metal, 54 kept their ionisation energies and adiabatic affinity within 0.05 eV (about 0.5% of an ionisation energy), and in none a value changed by over 0.2 eV or only one search found the ion.", "check_in_a_second_code": "Psi4 1.11 repeated ωB97M-V's single points for 56 small molecules drawn at random, from its own first guess and with no search for the electronic state. Of 99 adiabatic ionisation energies and affinities, 88 agree within 0.02 eV (about 0.2% of an ionisation energy, or 1% of an affinity), and 9 differ by over 0.1 eV. In 8 of those Psi4's total energies are the higher, as they would be if it stopped in a higher state. The median difference is 0.3 meV. ", "doubts": ["Some of these results are doubtful; see the notes after them."], "ionisation": {"vertical_ionisation_energy": {"eV": {"ωB97M-V": 6.36, "PBE0-D3(BJ)": 6.39, "r²SCAN-D4": 6.31, "B2GP-PLYP-D3(BJ)": 6.41, "CCSD(T)": 6.45}, "agreement": "They agree on its sign, and span 0.14 eV (2% of ωB97M-V's).", "of_which_eV": {"spin–orbit": 0.0}}, "adiabatic_ionisation_energy": {"eV": {"ωB97M-V": 6.18, "PBE0-D3(BJ)": 6.16, "r²SCAN-D4": 6.08, "B2GP-PLYP-D3(BJ)": 6.21, "CCSD(T)": 6.27}, "agreement": "They agree on its sign, and span 0.19 eV (3% of ωB97M-V's).", "of_which_eV": {"zero-point": 0.01, "spin–orbit": 0.0}}, "the_ion's_relaxation_from_the_neutral's_structure_in_ωB97M-V_eV": -0.19, "the_orbital_that_is_emptied_in_ωB97M-V": {"percent_on": {"Y 5s": 57, "Y 4d": 25, "beyond the free atoms' filled and partly filled shells": 14}, "rms_radius_Å": 2.0, "without_that_electron_it_is_a": "singlet"}}, "attachment": {"vertical_electron_affinity": {"eV": {"ωB97M-V": 1.38, "PBE0-D3(BJ)": 1.26, "r²SCAN-D4": 1.15, "B2GP-PLYP-D3(BJ)": 1.35, "CCSD(T)": 1.51}, "agreement": "They agree on its sign, and span 0.36 eV (26% of ωB97M-V's).", "of_which_eV": {"spin–orbit": 0.0}}, "adiabatic_electron_affinity": {"eV": {"ωB97M-V": 1.54, "PBE0-D3(BJ)": 1.36, "r²SCAN-D4": 1.24, "B2GP-PLYP-D3(BJ)": 1.48, "CCSD(T)": 1.63}, "agreement": "They agree on its sign, and span 0.39 eV (25% of ωB97M-V's).", "of_which_eV": {"zero-point": 0.01, "spin–orbit": 0.0}}, "anion's_vertical_detachment_energy": {"eV": {"ωB97M-V": 1.56, "PBE0-D3(BJ)": 1.41, "r²SCAN-D4": 1.28, "B2GP-PLYP-D3(BJ)": 1.51, "CCSD(T)": 1.64}, "agreement": "They agree on its sign, and span 0.36 eV (23% of ωB97M-V's).", "of_which_eV": {"spin–orbit": 0.0}}, "the_ion's_relaxation_from_the_neutral's_structure_in_ωB97M-V_eV": -0.15, "the_extra_electron's_orbital_in_the_relaxed_anion_in_ωB97M-V": {"percent_on": {"Y 5s": 62, "Y 4d": 24, "beyond the free atoms' filled and partly filled shells": 9}, "rms_radius_Å": 2.4, "without_that_electron_it_is_a": "doublet"}}, "breaking": {"a_threshold_is": "The least energy that an electron has to bring, for two parts at rest in their lowest forms. An ion can appear later than that, since no barrier or rate of breaking is calculated, and attachment happens only at the molecule's resonances, which aren't calculated either. A negative threshold means that the step gives out energy. To break a bond into neutrals or an ion pair, an electron usually has to excite the molecule first, which can take several eV more than the energy given. Only the breaks that are listed were calculated, and another, such as one within a ligand or the loss of H2 or HX, may need less.", "breaks": [{"parts": [{"species": "Y(SH)", "name": "(sulfanyl)yttrium", "spins": {"Y(SH)": "singlet", "Y(SH)⁺": "doublet", "Y(SH)⁻": "doublet"}, "in_ωB97M-V_eV": {"adiabatic ionisation energy": 6.39, "adiabatic electron affinity": 0.48}}, {"species": "SH", "name": "sulfanyl radical", "spins": {"SH": "doublet", "SH⁺": "triplet", "SH⁻": "singlet"}, "in_ωB97M-V_eV": {"adiabatic ionisation energy": 10.39, "adiabatic electron affinity": 2.27}}], "thresholds": [{"bond dissociation energy at 0 K": "Y(SH)2 → Y(SH) + SH", "eV": {"ωB97M-V": 3.52, "PBE0-D3(BJ)": 3.78, "r²SCAN-D4": 3.95, "B2GP-PLYP-D3(BJ)": 3.64, "CCSD(T)": 3.48}, "agreement": "They agree on its sign, and span 0.47 eV (13% of ωB97M-V's).", "of_which_eV": {"zero-point": -0.07, "spin–orbit": -0.02}}, {"dissociative ionisation": "e⁻ + Y(SH)2 → Y(SH)⁺ + SH + 2 e⁻", "eV": {"ωB97M-V": 9.91, "PBE0-D3(BJ)": 9.94, "r²SCAN-D4": 9.85, "B2GP-PLYP-D3(BJ)": 9.96, "CCSD(T)": 9.97}, "agreement": "They agree on its sign, and span 0.12 eV (1% of ωB97M-V's).", "of_which_eV": {"zero-point": -0.07, "spin–orbit": -0.02}, "dissociation_energy_of_Y(SH)2⁺_into_these_in_ωB97M-V_eV": 3.73}, {"dissociative ionisation": "e⁻ + Y(SH)2 → Y(SH) + SH⁺ + 2 e⁻", "eV": {"ωB97M-V": 13.91, "PBE0-D3(BJ)": 14.14, "r²SCAN-D4": 14.32, "B2GP-PLYP-D3(BJ)": 13.93, "CCSD(T)": 13.83}, "agreement": "They agree on its sign, and span 0.49 eV (4% of ωB97M-V's).", "of_which_eV": {"zero-point": -0.08, "spin–orbit": 0.0}, "dissociation_energy_of_Y(SH)2⁺_into_these_in_ωB97M-V_eV": 7.73}, {"dissociative attachment": "e⁻ + Y(SH)2 → Y(SH)⁻ + SH", "eV": {"ωB97M-V": 3.04, "PBE0-D3(BJ)": 3.04, "r²SCAN-D4": 2.97, "B2GP-PLYP-D3(BJ)": 3.23, "CCSD(T)": 2.93}, "agreement": "They agree on its sign, and span 0.30 eV (10% of ωB97M-V's).", "of_which_eV": {"zero-point": -0.08, "spin–orbit": -0.05}, "dissociation_energy_of_Y(SH)2⁻_into_these_in_ωB97M-V_eV": 4.58}, {"dissociative attachment": "e⁻ + Y(SH)2 → Y(SH) + SH⁻", "eV": {"ωB97M-V": 1.26, "PBE0-D3(BJ)": 1.59, "r²SCAN-D4": 1.74, "B2GP-PLYP-D3(BJ)": 1.46, "CCSD(T)": 1.23}, "agreement": "They agree on its sign, and span 0.51 eV (40% of ωB97M-V's).", "of_which_eV": {"zero-point": -0.07, "spin–orbit": 0.0}, "dissociation_energy_of_Y(SH)2⁻_into_these_in_ωB97M-V_eV": 2.8}, {"ion pair": "e⁻ + Y(SH)2 → Y(SH)⁺ + SH⁻ + e⁻", "eV": {"ωB97M-V": 7.65, "PBE0-D3(BJ)": 7.75, "r²SCAN-D4": 7.65, "B2GP-PLYP-D3(BJ)": 7.78, "CCSD(T)": 7.72}, "agreement": "They agree on its sign, and span 0.13 eV (2% of ωB97M-V's).", "of_which_eV": {"zero-point": -0.07, "spin–orbit": 0.0}}]}], "notes": ["In ωB97M-V the lowest dissociative ionisation here is e⁻ + Y(SH)2 → Y(SH)⁺ + SH + 2 e⁻, at 9.91 eV. It's the lowest in the other methods too.", "In ωB97M-V the lowest dissociative attachment here is e⁻ + Y(SH)2 → Y(SH) + SH⁻, at 1.26 eV. It's the lowest in the other methods too."]}, "structures": [{"species": "Y(SH)2", "spin": "doublet", "⟨S²⟩_in_ωB97M-V": 0.75, "in_ωB97X-D3(BJ)": {"parts": [{"part": "Y", "count": 1, "Hirshfeld_charge_e": 0.54, "Hirshfeld_spin": 0.93}, {"part": "SH", "count": 2, "distances_Å": {"Y–S": 2.515}, "Hirshfeld_charge_e": -0.27, "Hirshfeld_spin": 0.03}], "angles_degrees": {"S–Y–S": [128]}, "zero_point_energy_eV": 0.456, "harmonic_wavenumbers_cm⁻¹": "64 83 148 339 362 464 539 2681 2682", "atoms_Å": "Y 0.000 0.000 0.000; S 2.137 1.295 -0.285; H 2.183 0.936 -1.584; S -1.399 -0.247 2.075; H -2.285 -1.001 1.394"}}, {"species": "Y(SH)2⁺", "spin": "singlet", "spins_relaxed": ["singlet", "triplet"], "starts_relaxed": {"by the learned potential": 26, "by DFT": 7}, "in_ωB97X-D3(BJ)": {"parts": [{"part": "Y", "count": 1, "Hirshfeld_charge_e": 1.19}, {"part": "SH", "count": 2, "distances_Å": {"Y–S": 2.436}, "Hirshfeld_charge_e": -0.09}], "angles_degrees": {"S–Y–S": [113]}, "zero_point_energy_eV": 0.47, "harmonic_wavenumbers_cm⁻¹": "103 132 188 356 404 436 511 2719 2731", "atoms_Å": "Y 0.000 0.000 0.000; S -0.696 -2.310 0.330; H -1.494 -2.051 1.382; S -1.052 1.534 1.572; H -1.790 0.595 2.191"}}, {"species": "Y(SH)2⁻", "spin": "singlet", "spins_relaxed": ["singlet", "triplet"], "starts_relaxed": {"by the learned potential": 44, "by DFT": 10}, "in_ωB97X-D3(BJ)": {"parts": [{"part": "Y", "count": 1, "Hirshfeld_charge_e": -0.13}, {"part": "SH", "count": 2, "distances_Å": {"Y–S": 2.573}, "Hirshfeld_charge_e": -0.43}], "angles_degrees": {"S–Y–S": [148]}, "zero_point_energy_eV": 0.445, "harmonic_wavenumbers_cm⁻¹": "53 68 123 292 316 509 616 2601 2605", "atoms_Å": "Y 0.000 0.000 0.000; S 2.352 0.775 -0.702; H 1.786 0.995 -1.914; S -1.542 -0.895 1.856; H -2.517 -0.813 0.916"}}], "notes_on_the_results": {"doubts": ["In the reference determinant of B2GP-PLYP-D3(BJ), Y(SH)⁻ is a mixture of spins (⟨S²⟩ is 1.08, against 0.75 for a pure doublet), which makes B2GP-PLYP-D3(BJ) less sure."]}, "run_times": ["ωB97X-D3(BJ) relaxations of a neutral species, with its vibrations, and its single points in four functionals and with spin–orbit coupling, and its ions at that structure, its Hartree–Fock orbitals and its dipole in small fields, in PySCF, 3 runs (2 to 5 atoms): 40 to 429 s each on 4 vCPUs (AMD EPYC).", "CCSD(T) in a quadruple-zeta basis, in PySCF, 3 runs (5 atoms): 41 to 211 s each on 8 vCPUs (AMD EPYC).", "search over the ions' shapes, conformers and spins, with the learned potential OrbMol-v2, 2 runs (3 to 5 atoms): 13 to 24 s each on 4 vCPUs (AMD EPYC).", "ωB97X-D3(BJ) relaxations of a cation, with its vibrations, and its single points in four functionals and with spin–orbit coupling, in PySCF, 3 runs (2 to 5 atoms): 25 to 328 s each on 4 vCPUs (AMD EPYC).", "ωB97X-D3(BJ) relaxations of an anion, with its vibrations, and its single points in four functionals and with spin–orbit coupling, in PySCF, 3 runs (2 to 5 atoms): 28 to 521 s each on 4 vCPUs (AMD EPYC).", "search over shapes, conformers and spins, with the learned potential OrbMol-v2 (3 atoms): 16 s on 4 vCPUs (AMD EPYC).", "CCSD(T) in a quadruple-zeta basis, in PySCF, 6 runs (2 to 3 atoms): 8 to 124 s each on 4 vCPUs (AMD EPYC)."]}